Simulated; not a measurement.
{"formula": "Rb2RuBr6", "space_group": "Fm-3m", "property": "effective masses", "method": {"name": "r²SCAN+rVV10 without spin–orbit coupling or phonons, as the bare bands' conductivity masses, averaged over each edge's carriers at 300 K", "program": "The DFT code and BoltzTraP2 26.3.1", "known_error": "We have no test on magnets or on bands as narrow as its holes', whose masses depend strongly on the functional, and whose real carriers often hop as small polarons."}, "notes": ["The distance to the next band is the least at one k-point, among the states within 0.1 eV of the edge.", "The masses are averaged over magnetic domains.", "A density-of-states mass is that of one band with both spins which would hold as many carriers.", "The moments are held in their order, which a real crystal may have lost at 300 K. Another order, even of nearly the same energy, can halve or double a heavy mass.", "Coordinates of k are in the reciprocal axes of the conventional cell.", "The remaining notes are on the crystal's structure and ground state.", "Without a U, the gap in r²SCAN+rVV10 of a compound with moments on an open d shell can be several times too narrow.", "r²SCAN+rVV10 can choose the wrong magnetic order, or give one to a crystal that really has none."], "caution": "Some of these results are doubtful; see the notes after them.", "structure": {"cell": {"a": 10.33}, "sites": [["Rb", "8c", 0.25, 0.25, 0.25], ["Ru", "4a", 0, 0, 0], ["Br", "24e", 0.2412, 0, 0]], "relaxed_in": "r²SCAN+rVV10", "starting_structure": "a calculated one, made by putting other elements into a structure from the Materials Project or the Crystallography Open Database and relaxing it with the learned potential PET-OMat"}, "values": {"electron_mass_mₑ": 2.1, "electron_density_of_states_mass_mₑ": 2.0, "effective_density_of_conduction_states_at_300_K_per_cm3": 7.2e+19, "conduction_bottom_at": "Γ", "distance_to_the_next_conduction_band_of_its_spin_eV": 0.0, "distance_to_the_conduction_bottom_of_the_other_spin_eV": 0.88, "hole_mass_mₑ": 3.3, "hole_density_of_states_mass_mₑ": 5.6, "effective_density_of_valence_states_at_300_K_per_cm3": 3.3e+20, "valence_top_at": "near k = (0.95, 0.5, 0)", "distance_to_the_next_valence_band_of_its_spin_eV": 0.57, "distance_to_the_valence_top_of_the_other_spin_eV": 0.51}, "ground_state": {"method": "r²SCAN+rVV10", "program": "dft", "energy_above_hull_meV_per_atom": 0, "magnetic_order": "ferromagnetic", "kind_of_order_is_decided_in_this_method": false}, "notes_on_the_results": {"notes": ["Two bands of one spin meet at the conduction bottom, to within 5 meV.", "The gap of these bands, 0.24 eV, is well under HSE06's, 1.51, so their edges may be other states than the real ones, or have other shapes.", "The remaining notes are on the crystal's structure and ground state.", "The magnetic order is undecided, since the lowest states are too close to rank with confidence.", "A distortion to a lower symmetry strains the crystal by up to 0.4%, which is averaged out in the structure that is given.", "The ground state leaves out spin–orbit coupling, which is strong on Ru, and can change or remove the moments, and with them the order and any gap."]}, "run_times": {"this_property": ["r²SCAN+rVV10 single point with band energies, 5 runs (9 atoms, 5×5×5 k-mesh, spin-polarised): from 11 s (bands at 32 k-points) to 22 s (bands at 320 k-points) on 16 vCPUs (AMD EPYC), summing to 76 s.", "r²SCAN+rVV10 single point with band energies (9 atoms, 5×5×5 k-mesh, bands at 1 k-point, spin-polarised): 23 s on 4 vCPUs (Intel Xeon).", "BoltzTraP2, band interpolation and Boltzmann transport (9 atoms, 3 bands, 431 irreducible k-points): 4 s on 4 vCPUs (AMD EPYC).", "Together these used 22 vCPU-minutes."]}}